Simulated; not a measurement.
{"formula": "CsRb2HgH5", "space_group": "I4/mcm", "property": "electric field gradients and quadrupole couplings", "method": {"name": "r²SCAN", "program": "dft", "known_error": "These runs use's own PAW data, which differ from the ground state's."}, "notes": ["The gradients are for atoms at rest. Vzz is the tensor's principal value of largest size. A coupling is the size of eQVzz/h, for the isotope's tabulated quadrupole moment Q (Stone, IAEA, INDC(NDS)-0833, 2021). A site's number counts its element's sites in the structure's order.", "Spin–orbit coupling is left out, which can move the gradients at and beside Hg. In our tests it moved some heavy elements' by next to nothing, and Bi's in Bi₂Se₃ by over half.", "We haven't compared a gradient at Hg with measurement, so the known error doesn't cover it.", "Our tests had no ²H.", "The remaining notes are on the crystal's structure and ground state.", "The gap in r²SCAN is typically 20 to 30% too narrow, by our tests."], "values": {"sites": {"Cs": {"Vzz_1e21_V_per_m2": -4.36, "asymmetry": 0.0, "isotope": "133Cs", "quadrupole_coupling_size_MHz": 0.361, "highest_NQR_line_MHz": 0.077}, "Rb": {"Vzz_1e21_V_per_m2": -2.71, "asymmetry": 0.19, "isotope": "87Rb", "quadrupole_coupling_size_MHz": 8.75, "highest_NQR_line_MHz": 4.4}, "Hg": {"Vzz_1e21_V_per_m2": -4.77, "asymmetry": 0.0, "Vzz_axis": "along c", "isotope": "201Hg", "quadrupole_coupling_size_MHz": 44.6, "highest_NQR_line_MHz": 22.3}, "H1": {"Vzz_1e21_V_per_m2": 0.0}, "H2": {"Vzz_1e21_V_per_m2": 0.67, "asymmetry": 0.01, "isotope": "2H", "quadrupole_coupling_size_MHz": 0.046, "highest_NQR_line_MHz": 0.035}}}, "structure": {"cell": {"a": 8.109, "c": 12.242}, "sites": [["Cs", "4a", 0, 0, 0.25], ["Rb", "8h", 0.1803, 0.6803, 0], ["Hg", "4b", 0, 0.5, 0.25], ["H", "4c", 0, 0, 0], ["H", "16l", 0.1249, 0.6249, 0.3395]], "relaxed_in": "r²SCAN", "starting_structure": "a calculated one from the Alexandria database"}, "ground_state": {"method": "r²SCAN", "program": "dft", "energy_above_hull_meV_per_atom": 0, "magnetic_order": "none"}, "notes_on_the_results": {"notes": ["At H1, Vzz is under 0.005 in size, and is counted as zero."]}, "run_times": {"this_property": ["r²SCAN single point with electric field gradients (18 atoms, 5×5×5 k-mesh): 44 s on 4 vCPUs (Intel Xeon)."]}}